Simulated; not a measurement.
{"formula": "SrCaSe2", "space_group": "P6_3/mmc", "property": "band gap", "method": {"name": "HSE06, without phonons or spin–orbit coupling, but for the values that name the coupling", "program": "dft", "known_error": "In our tests on 150 semiconductors to which it gave 1 to 4 eV, HSE06 missed the measured gap by 0.3 eV on average, and was up to about 1 eV too narrow in ionic ones."}, "notes": ["HSE06's band edges were sought on its k-mesh, at points where the ground state's bands lie at or near their edges, and where its own levels pointed to a narrower gap. So a place that symmetry doesn't fix is usually taken from those bands, and is only rough.", "Coordinates of k are in the reciprocal axes of the conventional cell."], "caution": "The crystal's structure or ground state is in some doubt; see the notes after the results.", "structure": {"cell": {"a": 4.241, "c": 14.414}, "sites": [["Sr", "2c", "1/3", "2/3", 0.25], ["Ca", "2a", 0, 0, 0], ["Se", "4f", "1/3", "2/3", 0.6166]], "relaxed_in": "r²SCAN+rVV10", "starting_structure": "a calculated one from the Alexandria database"}, "values": {"band_gap_eV": 2.78, "gap_type": "indirect", "valence_top_at": "Γ", "conduction_bottom_at": "M", "least_direct_gap_eV": 3.54, "least_direct_gap_at": "near k = (0.4, 0, 0)", "band_gap_with_spin_orbit_eV": 2.74}, "ground_state": {"method": "r²SCAN+rVV10", "program": "dft", "energy_above_hull_meV_per_atom": 62, "band_gap_eV": 2.27, "magnetic_order": "none"}, "notes_on_the_results": {"notes": ["The gap with spin–orbit coupling is HSE06's, less the 0.04 eV that the coupling takes from the gap in r²SCAN on this structure.", "The remaining notes are on the crystal's structure and ground state.", "Another structure of this formula, one from Alexandria in space group R-3m, lies 52 meV per atom below the crystal."]}, "run_times": {"this_property": ["HSE06 single point with band energies (8 atoms, 54 k-points, bands at 3 k-points): 16 s on 16 vCPUs (AMD EPYC).", "r²SCAN single point, 2 runs (8 atoms): 6 s (54 k-points) and 7 s (243 k-points) on 4 vCPUs (Intel Xeon).", "r²SCAN single point with band energies, 2 runs (8 atoms, 54 k-points): 7 s (bands at 18 k-points) and 12 s (bands at 47 k-points) on 4 vCPUs (Intel Xeon).", "r²SCAN+SOC single point with band energies (8 atoms, 54 k-points, with a search for the band edges over many further k-points): 6 s on 16 vCPUs (AMD EPYC).", "Together these used 8.0 vCPU-minutes.", "Of these, the runs added for a study of the band edges with spin–orbit coupling (methods run: r²SCAN, r²SCAN+SOC) used 3.7 vCPU-minutes.", "A calculation may also rest on runs that weren't added for it."]}}